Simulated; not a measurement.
{"formula": "Fe11Ge5", "space_group": "P4/mmm", "property": "magnetic moments under pressure", "method": {"name": "r²SCAN, from cells of slightly less and more volume with the shape and atoms relaxed, at 0 K", "program": "dft", "known_error": "In our tests of r²SCAN on three strongly magnetic metals, the net moment's fall with pressure was within 12% of the measured one in two of them, but three times too small in YFe₂, and in 29 crystals whose d ln m/d ln V was 1 or more, another meta-GGA found no magnetic order in half, and typically differed by a factor of two in the rest."}, "notes": ["The remaining notes are on the crystal's structure and ground state.", "r²SCAN puts the magnetic metals Cr, Fe and Co too low in energy beside many of their compounds, so one that has been made can seem unstable, most of all where that element is among its competing phases.", "r²SCAN can give a metal moments that are too large, or that the real one lacks, and can choose the wrong order."], "values": {"log_moment_slope_with_log_volume": 0.59, "hydrostatic_bulk_modulus_GPa": 152}, "structure": {"cell": {"a": 5.215, "c": 7.402}, "sites": [["Fe", "1a", 0, 0, 0], ["Fe", "2e", 0, 0.5, 0.5], ["Fe", "8r", 0.2499, 0.2499, 0.2513], ["Ge", "1b", 0, 0, 0.5], ["Ge", "1c", 0.5, 0.5, 0], ["Ge", "1d", 0.5, 0.5, 0.5], ["Ge", "2f", 0, 0.5, 0]], "relaxed_in": "r²SCAN", "starting_structure": "a guess, made by putting other elements into another crystal's structure, and relaxing or resizing it with learned potentials"}, "ground_state": {"method": "r²SCAN", "program": "dft", "energy_above_hull_meV_per_atom": 113, "magnetic_order": "ferromagnetic"}, "notes_on_the_results": {"notes": ["With 2% less and more volume (steps of 0.02 in ln V), and the shape and atoms relaxed, in the same magnetic order, the pressure changes by +3.19 and −2.89 GPa, which is a bulk modulus of 152 GPa. Each 1% of volume changes a by 0.29% and c by 0.42%.", "The integral of the spin density's size, which is 1.99 μB per atom, changes by −1.19% when squeezed and by +1.18% when stretched, so d ln m/d ln V is 0.59. The net moment changes by −0.289 and +0.285 μB per formula unit.", "The remaining notes are on the crystal's structure and ground state.", "The crystal's relaxation began in space group Pm-3m with 16 atoms in the primitive cell, and didn't keep that symmetry."]}, "run_times": {"this_property": ["r²SCAN relaxation in a fixed cell, 7 runs (32 atoms, 256 k-points, spin-polarised): from 58 s (1 step) to 1.9 min (3 steps) on 16 vCPUs (AMD EPYC), summing to 8.7 min."]}}